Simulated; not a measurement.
{"formula": "AgZrCl6", "space_group": "C2/m", "property": "band gap", "method": {"name": "HSE06, without phonons or spin–orbit coupling", "program": "dft", "known_error": "We have no test on such magnets, and in our tests on 44 magnetic insulators of 3d metals HSE06 missed the measured gap by 0.7 eV on average."}, "notes": ["Whether the gap is direct is judged in the zone of the magnetic cell, which is twice as large as the crystal's primitive cell and folds its bands.", "The remaining notes are on the crystal's structure and ground state.", "r²SCAN+rVV10 can choose the wrong magnetic order, or give one to a crystal that really has none."], "values": {"band_gap_eV": 1.59, "gap_type": "indirect", "least_direct_gap_eV": 1.65, "sizes_of_the_largest_moments_within_atomic_spheres_μB": {"Ag": 0.41, "Cl": 0.13}}, "structure": {"cell": {"a": 6.404, "b": 10.702, "c": 6.422, "beta": 112.33}, "sites": [["Ag", "2a", 0, 0, 0], ["Zr", "2d", 0, 0.5, 0.5], ["Cl", "4i", 0.2737, 0, 0.7264], ["Cl", "8j", 0.2468, 0.1632, 0.2477]], "relaxed_in": "r²SCAN+rVV10", "starting_structure": "a calculated one from the Alexandria database"}, "ground_state": {"method": "r²SCAN+rVV10", "program": "dft", "energy_above_hull_meV_per_atom": 28, "band_gap_eV": 0.62, "magnetic_order": "antiferromagnetic"}, "run_times": {"this_property": ["HSE06 single point with band energies (16 atoms, 24 k-points, bands at 5 k-points, spin-polarised): 74 s on 16 vCPUs (Intel Xeon)."]}}